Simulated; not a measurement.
{"formula": "RhIr2Zn", "space_group": "C2/m", "property": "electric field gradients and quadrupole couplings", "method": {"name": "r²SCAN", "program": "dft", "known_error": "These runs use's own PAW data, which differ from the ground state's."}, "notes": ["The gradients are for atoms at rest. Vzz is the tensor's principal value of largest size. A coupling is the size of eQVzz/h, for the isotope's tabulated quadrupole moment Q (Stone, IAEA, INDC(NDS)-0833, 2021).", "Spin–orbit coupling is left out, which can move the gradients at and beside Ir. In our tests it moved some heavy elements' by next to nothing, and Bi's in Bi₂Se₃ by over half."], "caution": "Some of these results are doubtful; see the notes after them.", "structure": {"cell": {"a": 8.914, "b": 2.723, "c": 4.653, "beta": 100.19}, "sites": [["Rh", "2a", 0, 0, 0], ["Ir", "4i", 0.2519, 0, 0.7516], ["Zn", "2d", 0, 0.5, 0.5]], "relaxed_in": "r²SCAN", "starting_structure": "a calculated one from the Alexandria database"}, "values": {"sites": {"Rh": {"Vzz_1e21_V_per_m2": 6.51, "asymmetry": 0.76}, "Ir": {"Vzz_1e21_V_per_m2": 6.47, "asymmetry": 0.63, "Vzz_axis": "along a", "isotope": "191Ir", "quadrupole_coupling_size_MHz": 128, "highest_NQR_line_MHz": 67.9}, "Zn": {"Vzz_1e21_V_per_m2": 3.33, "asymmetry": 0.4, "isotope": "67Zn", "quadrupole_coupling_size_MHz": 9.81, "highest_NQR_line_MHz": 2.86}}}, "ground_state": {"method": "r²SCAN", "program": "dft", "energy_above_hull_meV_per_atom": 83, "magnetic_order": "none"}, "notes_on_the_results": {"notes": ["By Löwdin's projections in the DFT code, Ir's d orbitals hold 8.00 electrons, and dxy + dx²−y² − (dxz + dyz)/2 − dz² is −0.19, with z along the axis of Vzz. These counts move charge from anions to cations, so they compare only between sites with like neighbours, and to about 0.03 electron. A positive imbalance makes Vzz more positive, but uneven p orbitals, which aren't counted, often outweigh it.", "The gradient at Ir is less sure than the known error says.", "At Rh and Zn, a coarser mesh of k-points may change the gradient by up to a quarter, or by 0.04 × 10²¹ V/m² where it is small."]}, "run_times": {"this_property": ["r²SCAN single point with electric field gradients (4 atoms, 19,000 k-points): 2.1 min on 16 vCPUs (Intel Xeon).", "r²SCAN single point with electric field gradients on a coarser k-mesh as a check (4 atoms, 7,290 k-points): 3.0 min on 4 vCPUs (Intel Xeon).", "r²SCAN single point (4 atoms, 3,960 k-points): 18 s on 16 vCPUs (AMD EPYC).", "Together these used 51 vCPU-minutes."]}}